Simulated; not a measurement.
{"formula": "TiV2Mo", "space_group": "Immm", "property": "magnetic moments under pressure", "method": {"name": "r²SCAN, from cells of slightly less and more volume with the shape and atoms relaxed, at 0 K", "program": "dft", "known_error": "In our tests of r²SCAN on three strongly magnetic metals, the net moment's fall with pressure was within 12% of the measured one in two of them, but three times too small in YFe₂, and in 29 crystals whose d ln m/d ln V was 1 or more, another meta-GGA found no magnetic order in half, and typically differed by a factor of two in the rest."}, "caution": "The crystal's structure or ground state is in some doubt; see the notes after the results.", "structure": {"cell": {"a": 3.092, "b": 4.393, "c": 8.703}, "sites": [["Ti", "2a", 0, 0, 0], ["V", "4j", 0.5, 0, 0.264], ["Mo", "2c", 0.5, 0.5, 0]], "relaxed_in": "r²SCAN", "starting_structure": "a calculated one, made by putting other elements into a structure from the Materials Project or the Crystallography Open Database and relaxing it with the learned potential PET-OMat"}, "values": {"log_moment_slope_with_log_volume": 8.04, "hydrostatic_bulk_modulus_GPa": 163}, "ground_state": {"method": "r²SCAN", "program": "dft", "energy_above_hull_meV_per_atom": 36, "magnetic_order": "antiferromagnetic"}, "notes_on_the_results": {"notes": ["With 2% less and more volume (steps of 0.02 in ln V), and the shape and atoms relaxed, in the same magnetic order, the pressure changes by +3.40 and −3.13 GPa, which is a bulk modulus of 163 GPa. Each 1% of volume changes a by 0.33%, b by 0.29% and c by 0.38%.", "The integral of the spin density's size, which is 0.43 μB per atom, changes by −16.41% when squeezed and by +15.75% when stretched, so d ln m/d ln V is 8.04.", "The remaining notes are on the crystal's structure and ground state.", "Another structure of this formula, one from Alexandria in space group P2_1/m, lies 7 meV per atom below the crystal.", "DFT often gives a metal weak moments that the real one lacks, so this one's may not be real."]}, "run_times": {"this_property": ["r²SCAN relaxation in a fixed cell, 8 runs (16 atoms, 384 k-points, spin-polarised): from 45 s (1 step) to 1.8 min (3 steps) on 16 vCPUs, summing to 8.9 min."]}}